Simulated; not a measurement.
{"formula": "Sr2Mg3Ir2", "space_group": "C2/m", "property": "relaxed structure and formation energy", "method": {"name": "r²SCAN", "program": "our DFT code", "known_error": "On alloys and other crystals with few anions or none in our tests, it missed measured formation enthalpies by 0.05 eV per atom and volumes by 1.5% on average. Its competing phases and elements may have used any of our builds. Put on one zero, their energies agreed within 0.13 meV per atom in nine of ten, but about one magnetic run in fifty ended in another state."}, "notes": ["A learned potential took the relaxation's first steps, and DFT finished it. No distortion of lower symmetry was looked for, except any that an order of spins or orbitals brings, so the crystal may be unstable against one.", "The values with spin–orbit coupling rest on a further run, with no atom moved. All the others leave it out. In our tests on six compounds, our DFT code and VASP differed by 0.01 eV per atom on average in the coupling's effect on the formation energy.", "The hull is built from a list of measured and predicted phases of these elements, in the same method. Most of those were relaxed by a learned potential and then loosely by DFT, which in a few left the potential's cell as it was.", "In our tests the cohesive energies of 22 transition metals missed by 0.4 eV per atom on average, and a compound carries its elements' errors in proportion.", "The states at the Fermi level are averaged over about 0.1 eV.", "A label such as Mg1 counts that element's sites, in the structure's order.", "The formation energy is relative to fcc Sr (ferromagnetic in r²SCAN, unlike the real metal; the moments lower that metal by about 8 meV per Sr atom), hcp Mg and fcc Ir.", "Our list of phases has no other structure of this formula, so none was compared."], "structure": {"cell": {"a": 11.109, "b": 4.349, "c": 7.683, "beta": 116.62}, "sites": [["Sr", "4i", 0.3582, 0, 0.2156], ["Mg", "2a", 0, 0, 0], ["Mg", "4i", 0.155, 0, 0.4299], ["Ir", "4i", 0.3669, 0, 0.7994]], "relaxed_in": "r²SCAN", "before_relaxation": {"source": "a calculated one from the Alexandria database", "space_group": "C2/m", "cell": {"a": 11.131, "b": 4.354, "c": 7.745, "beta": 116.16}, "sites": [["Sr", "4i", 0.3585, 0, 0.2148], ["Mg", "2a", 0, 0, 0], ["Mg", "4i", 0.1526, 0, 0.4305], ["Ir", "4i", 0.3628, 0, 0.7959]]}}, "values": {"formation_energy_eV_per_atom": -0.298, "energy_above_hull_meV_per_atom": 31, "cohesive_energy_eV_per_atom": 3.58, "band_gap_eV": 0.0, "states_at_fermi_level_per_eV_per_atom": 0.41, "unenhanced_sommerfeld_coefficient_mJ_per_K2_per_mol_of_atoms": 0.97, "density_g_per_cm3": 6.33, "volume_Å3_per_atom": 23.7, "magnetic_order": "none", "formation_energy_with_spin_orbit_eV_per_atom": -0.277, "band_gap_with_spin_orbit_eV": 0.0, "states_at_fermi_level_with_spin_orbit_per_eV_per_atom": 0.43, "dimensions_of_bonding": 3, "is_polar": false, "nearest_neighbours_Å": {"Mg–Ir": 2.69, "Sr–Ir": 3.11}, "neighbours": {"Sr": "4 Ir (1 at 3.11, 1 at 3.24 and 2 at 3.28 Å), 8 Mg at 3.34 to 3.67 Å and 2 Sr at 3.79 Å", "Mg1": "4 Ir at 2.69 Å, 2 Mg at 2.96 Å and 6 Sr (4 at 3.51 and 2 at 3.56 Å) [icosahedron]", "Mg2": "3 Ir (2 at 2.74 and 1 at 2.76 Å), 3 Mg (2 at 2.88 and 1 at 2.96 Å) and 5 Sr (1 at 3.34, 2 at 3.54 and 2 at 3.67 Å)", "Ir": "5 Mg (2 at 2.69, 2 at 2.74 and 1 at 2.76 Å), 4 Sr (1 at 3.11, 1 at 3.24 and 2 at 3.28 Å) and 1 Ir at 3.17 Å"}, "lowest_mixture_of_other_formulas": [{"formula": "SrMg2Ir", "space_group": "Cmcm", "share_of_atoms": 0.857, "formation_energy_eV_per_atom": -0.323, "structure_is_from": "OQMD"}, {"formula": "SrIr", "space_group": "P6_3/mmc", "share_of_atoms": 0.143, "formation_energy_eV_per_atom": -0.361, "structure_is_by_analogy": true}], "energy_above_that_mixture_meV_per_atom": 31}, "notes_on_the_results": {"notes": ["The relaxed crystal is itself among the listed phases, one from Alexandria.", "No lower state came from starting with parallel or opposed spins."]}, "run_times": {"relaxation_and_ground_state": ["The learned potential PET-MAD, first guess at the structure, which DFT may not use (7 atoms): 16 s on 4 vCPUs (AMD EPYC).", "Our DFT code, r²SCAN single point, 9 runs (7 atoms): from 10 s (240 k-points, light settings) to 28 s (192 k-points, spin-polarised, light settings) on 4 vCPUs (AMD EPYC), summing to 2.7 min.", "Our DFT code, r²SCAN single point, 4 runs (14 atoms, 120 k-points, spin-polarised, light settings): 9 to 16 s each on 16 vCPUs (AMD EPYC), summing to 48 s.", "Our DFT code, r²SCAN relaxation (7 atoms, 240 k-points, 6 steps): 12 s on 16 vCPUs (AMD EPYC).", "Our DFT code, r²SCAN single point with band energies (7 atoms, 288 k-points, bands at 378 k-points): 11 s on 16 vCPUs (AMD EPYC).", "Our DFT code, r²SCAN single point with density of states (7 atoms, 108 k-points, 864-point k-mesh for the density of states): 13 s on 16 vCPUs (AMD EPYC).", "Our DFT code, r²SCAN+SOC single point with density of states (7 atoms, 108 k-points, 864-point k-mesh for the density of states): 24 s on 16 vCPUs (AMD EPYC).", "Together these used 41 vCPU-minutes."]}}